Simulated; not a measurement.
{"formula": "C18H17BrOTi", "space_group": "P-1", "property": "relaxed structure and formation energy", "method": {"name": "r²SCAN+rVV10", "program": "dft", "known_error": "On molecular and organic crystals with hydrogen in our tests, none with a Hubbard U, it put 14 formation energies 0.1 eV per atom below their measured enthalpies, and made volumes 5% too small, on average. Its competing phases and elements may have used any of our builds. Put on one zero, their energies agreed within 0.13 meV per atom in nine of ten, but about one magnetic run in fifty ended in another state."}, "notes": ["The hull is built from a list of measured and predicted phases of these elements, in the same method. Most of those were relaxed by a learned potential and then loosely by DFT, which in a few left the potential's cell as it was.", "In our tests the cohesive energies of 22 transition metals missed by 0.4 eV per atom on average, and a compound carries its elements' errors in proportion.", "The formation energy leaves out zero-point energy, which matters with so much hydrogen.", "The cohesive energy is relative to free atoms, and not to free molecules.", "An organic compound can lie far above the hull and still keep, since its bonds change only over high barriers.", "The groups are judged by their atoms' distances, and leave out bonds to metals.", "A label such as H1 counts that element's sites, in the structure's order.", "Our list of phases has no other structure of this formula, so none was compared.", "In a crystal of molecules, the gap in r²SCAN+rVV10 was typically 35 to 45% narrower than by G₀W₀ in our tests."], "structure": {"cell": {"a": 7.611, "b": 9.703, "c": 10.986, "alpha": 80.65, "beta": 68.13, "gamma": 89.34}, "sites": [["Ti", "2i", 0.0864, 0.2146, 0.1533], ["H", "2i", -0.0272, 0.6107, 0.3425], ["H", "2i", 0.0202, 0.3276, 0.8938], ["H", "2i", 0.1681, 0.0599, 0.7354], ["H", "2i", 0.1875, 0.8906, 0.5644], ["H", "2i", 0.1699, 0.1755, 0.41], ["H", "2i", 0.1418, 0.7756, 0.4161], ["H", "2i", 0.1911, 0.5127, 0.9739], ["H", "2i", 0.1901, 0.0824, 0.9091], ["H", "2i", 0.1963, 0.9118, 0.1196], ["H", "2i", 0.3624, 0.2711, 0.5924], ["H", "2i", 0.407, 0.0616, 0.2099], ["H", "2i", 0.3874, 0.4898, 0.657], ["H", "2i", 0.424, 0.7491, 0.5395], ["H", "2i", 0.4707, 0.3834, 0.0365], ["H", "2i", 0.4748, 0.1238, 0.9887], ["H", "2i", 0.4487, 0.3493, 0.264], ["H", "2i", 0.5154, 0.1386, 0.6154], ["C", "2i", 0.0481, 0.0146, 0.7239], ["C", "2i", 0.0586, 0.9246, 0.6329], ["C", "2i", 0.1068, 0.375, 0.2487], ["C", "2i", 0.1131, 0.5899, 0.3428], ["C", "2i", 0.1287, 0.114, 0.3505], ["C", "2i", 0.1394, 0.3087, 0.9235], ["C", "2i", 0.1438, 0.9714, 0.1999], ["C", "2i", 0.1997, 0.4693, 0.2984], ["C", "2i", 0.2277, 0.4054, 0.9672], ["C", "2i", 0.2072, 0.6808, 0.3852], ["C", "2i", 0.2275, 0.1796, 0.9315], ["C", "2i", 0.2542, 0.051, 0.2459], ["C", "2i", 0.3768, 0.2002, 0.9751], ["C", "2i", 0.3744, 0.3379, 0.0008], ["C", "2i", 0.3797, 0.4414, 0.2997], ["C", "2i", 0.3882, 0.6538, 0.3864], ["C", "2i", 0.4718, 0.5323, 0.3443], ["C", "2i", 0.5104, 0.2462, 0.5685], ["O", "2i", 0.0571, 0.6165, 0.7486], ["Br", "2i", 0.2575, 0.8073, 0.8657]], "relaxed_in": "r²SCAN+rVV10", "before_relaxation": {"source": "a measured one from the Crystallography Open Database", "space_group": "P-1", "cell": {"a": 7.724, "b": 9.888, "c": 11.093, "alpha": 81.44, "beta": 70.94, "gamma": 89.53}, "sites": [["Ti", "2i", 0.0987, 0.2174, 0.1533], ["H", "2i", 0.0166, 0.6068, 0.3388], ["H", "2i", 0.0436, 0.3077, 0.904], ["H", "2i", 0.1132, 0.0499, 0.7422], ["H", "2i", 0.1428, 0.8906, 0.5867], ["H", "2i", 0.1676, 0.1816, 0.4012], ["H", "2i", 0.1758, 0.7584, 0.406], ["H", "2i", 0.2008, 0.4821, 0.9784], ["H", "2i", 0.2064, 0.093, 0.9239], ["H", "2i", 0.2135, 0.9314, 0.1382], ["H", "2i", 0.3687, 0.2732, 0.5882], ["H", "2i", 0.3908, 0.0782, 0.2268], ["H", "2i", 0.3932, 0.4769, 0.6639], ["H", "2i", 0.4474, 0.763, 0.5118], ["H", "2i", 0.453, 0.368, 0.0347], ["H", "2i", 0.4542, 0.1394, 0.9971], ["H", "2i", 0.4548, 0.3728, 0.2617], ["H", "2i", 0.4836, 0.154, 0.6282], ["C", "2i", 0.0163, 0.0052, 0.7298], ["C", "2i", 0.0333, 0.9172, 0.6418], ["C", "2i", 0.126, 0.3792, 0.2431], ["C", "2i", 0.1361, 0.59, 0.3368], ["C", "2i", 0.1392, 0.1242, 0.3505], ["C", "2i", 0.144, 0.295, 0.9325], ["C", "2i", 0.1649, 0.9835, 0.2038], ["C", "2i", 0.2205, 0.4736, 0.2923], ["C", "2i", 0.2314, 0.3915, 0.9732], ["C", "2i", 0.2317, 0.68, 0.3779], ["C", "2i", 0.2352, 0.1768, 0.9428], ["C", "2i", 0.2639, 0.0655, 0.2539], ["C", "2i", 0.3699, 0.2027, 0.984], ["C", "2i", 0.3704, 0.3279, 0.0041], ["C", "2i", 0.3972, 0.45, 0.2917], ["C", "2i", 0.4061, 0.6576, 0.3786], ["C", "2i", 0.4886, 0.5406, 0.3355], ["C", "2i", 0.4904, 0.2426, 0.5775], ["O", "2i", 0.0332, 0.612, 0.7549], ["Br", "2i", 0.238, 0.8038, 0.866]]}}, "values": {"formation_energy_eV_per_atom": -0.135, "energy_above_hull_meV_per_atom": 202, "cohesive_energy_eV_per_atom": 5.08, "band_gap_eV": 2.51, "gap_is_direct": false, "least_direct_gap_eV": 2.54, "density_g_per_cm3": 1.69, "volume_Å3_per_atom": 9.76, "magnetic_order": "none", "covalent_groups_of_non_metals_per_formula_unit": {"C8H7O": 1, "C5H5": 2}, "dimensions_of_bonding": 0, "is_polar": false, "nearest_neighbours_Å": {"H–C": 1.08, "C–O": 1.24, "C–C": 1.38, "Ti–C": 2.05, "H–Br": 2.64}, "neighbours": {"Ti": "11 C (1 at 2.05 and 10 at 2.35 to 2.44 Å), 1 O at 2.17 Å and 1 Br at 2.72 Å", "H1, H2, H3, H4, H5, H6, H7, H8, H9, H10, H11, H12, H13, H14, H15, H16 and H17": "1 C at 1.08 to 1.10 Å", "C1, C2, C5, C6, C7, C9, C11, C12, C13 and C14": "1 H at 1.08 Å, 2 C at 1.40 to 1.42 Å (C–C–C 107 to 109°) and 1 Ti at 2.35 to 2.44 Å", "C3": "1 O at 1.24 Å, 1 C at 1.45 Å (O–C–C 125°) and 1 Ti at 2.05 Å", "C4, C10, C15 and C17": "1 H at 1.08 to 1.09 Å and 2 C at 1.38 to 1.40 Å (C–C–C 120 to 121°)", "C8 and C16": "3 C at 1.40 to 1.50 Å", "C18": "3 H (2 at 1.09 and 1 at 1.10 Å) and 1 C at 1.50 Å", "O": "1 C at 1.24 Å and 1 Ti at 2.17 Å (C–O–Ti 68°)", "Br": "1 H at 2.64 Å (bonded to another atom) and 1 Ti at 2.72 Å"}, "lowest_mixture_of_other_formulas": [{"formula": "CH4", "space_group": "I-43m", "share_of_atoms": 0.559, "formation_energy_eV_per_atom": -0.258, "structure_is_from": "the Materials Project"}, {"formula": "C", "share_of_atoms": 0.359}, {"formula": "Ti6O11", "space_group": "P-1", "share_of_atoms": 0.04, "formation_energy_eV_per_atom": -3.343, "structure_is_from": "the Materials Project"}, {"formula": "Ti6CBr14", "space_group": "Cmce", "share_of_atoms": 0.04, "formation_energy_eV_per_atom": -1.426, "structure_is_by_analogy": true}, {"formula": "Ti6C3O4", "space_group": "C2/m", "share_of_atoms": 0.002, "formation_energy_eV_per_atom": -2.217, "structure_is_from": "our own calculations"}], "energy_above_that_mixture_meV_per_atom": 202}, "measured": ["Measured at an unlisted temperature: a = 7.724 Å, b = 9.888 Å, c = 11.093 Å, α = 81.44°, β = 70.94° and γ = 89.53° (Han et al., Organic & biomolecular chemistry, 2005; COD 7150076). The relaxed volume is 6.2% smaller. In the measured cell, the relaxed fractional coordinates put every atom but H within 0.25 Å of its measured place, and every H within 0.42 Å. A measured place of H is often rough, above all where it was found with X-rays, which hardly see H and put it too near the atom that it is bonded to."], "notes_on_the_results": {"notes": ["DFT reaches this structure both by itself and after a learned potential has taken the relaxation's first steps. No distortion of lower symmetry was looked for, except any that an order of spins or orbitals brings, so the crystal may be unstable against one.", "Its volume ends 6% smaller than in the measured structure from which it began. The calculation leaves out thermal and zero-point expansion.", "The strongest bonds, judged by their lengths, form separate TiH₁₇C₁₈OBr groups, and the shortest contact between those is H–H at 2.02 Å. Between atoms other than H it is C–C at 3.20 Å.", "The formation energy is relative to ω-Ti (lower in r²SCAN+rVV10 than its usual form), H₂ molecules, graphite, O₂ molecules and solid Br₂.", "No moments survive from a start with parallel spins.", "The band gap is indirect, from the zone-boundary point k = (0.5, 0, 0) to the zone-boundary point k = (0, 0.5, 0.5). The least direct gap lies at the zone-boundary point k = (0.5, 0.5, 0.5). Here k is in the reciprocal axes of the conventional cell."]}, "run_times": {"relaxation_and_ground_state": ["The learned potential PET-MAD, first guess at the structure, which DFT may not use (76 atoms): 54 s on 4 vCPUs (Intel Xeon).", "r²SCAN+rVV10 single point, 2 runs (76 atoms, 12 k-points, spin-polarised): 16 to 28 s each on 16 vCPUs (Intel Xeon).", "r²SCAN+rVV10 relaxation, 4 runs (76 atoms): from 18 s (18 k-points, 2 steps) to 43 s (60 k-points, 2 steps) on 16 vCPUs (Intel Xeon), summing to 2.4 min.", "r²SCAN+rVV10 single point with band energies, 2 runs (76 atoms, 18 k-points): 21 s (bands at 51 k-points) and 69 s (bands at 96 k-points) on 16 vCPUs (Intel Xeon).", "Together these used 78 vCPU-minutes."]}}